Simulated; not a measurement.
{"material": "ZrO2 with Ti on 12.5% of the cation sites, as a (001) film at 0% biaxial strain", "wanted": "its permittivity, stiffness and piezoelectric constants", "series": ["ZrO2 with n Ti on cation sites, in a cell of 32 formula units, as a (001) film at 0% strain: the number n changes", "Fluorite oxides with 4 Ti on cation sites, in a cell of 32 formula units, as a (001) film at 0% strain: the host changes", "ZrO2 with 4 X on cation sites, in a cell of 32 formula units, as a (001) film at 0% strain: the element X changes", "ZrO2 with 4 Ti on cation sites, in a cell of 32 formula units, as a (001) film: the strain changes"], "method": "Plane-wave PAW DFT in our DFT code, at 0 K, in a neutral periodic cell of 32 formula units, Zr28Ti4O64, with a smooth cutoff centred at 570 eV (510 in HSE06). Structures were searched with the learned potential PET-MAD, and relaxed on the forces of r²SCAN+rVV10. The cations are in one fixed quasi-random arrangement. The search for the tetragonal phase leans against forms in which Hf and Zr lose their eighth bond, so such a form can lie lower. The film is a bulk cell with no surfaces, whose plane is held at this strain from the same composition's stress-free polar phase (positive is tensile). It can stretch and shear out of that plane. The other phases are clamped to that plane, each in the lowest of the orientations that fit it best. One that wasn't found may last in an orientation that fits less well. Values in r²SCAN, PBEsol and LDA are each relaxed again in that functional, on its own lattice. Gaps are between the last filled and the first empty level on four k-points that include Γ, after a search for lower electronic states, and HSE06's are on the r²SCAN+rVV10 structures. Optical permittivities and Born charges are by perturbation theory, on k-points that our DFT code refines. The ions' harmonic response, the stiffness and the Berry phases are by finite differences on the k-point (¼, ¼, ¼).", "definitions": "Permittivities are relative and at fixed strain, stiffnesses are at fixed field, and piezoelectric constants are the proper ones. All are those of one domain, with no part from moving walls, hopping defects or a change of phase. Axes 1, 2 and 3 are x, y and z, which lie along or near each cell's a, b and c. In the polar phase a is the long axis, and c points along the polarisation as counted from the fluorite structure. The tetragonal phase has a cell like the fluorite's, and its fourfold axis is that of its largest shift, which is usually a. d33f is along the normal of the film, with the plane across it clamped. A mean is a third of the trace. Stiffnesses are the slopes of the stress in the strained state, and C13 is that of σ3. The effective polar frequency is that at which one vibration with all the Born charges' strength would give the ions' part of the permittivity. The shifts are means along axis 3, for a field or a strain along it, and linearity is tested only there. Coordinations are Hoppe's effective ones.", "known_errors": ["Mean errors of r²SCAN+rVV10 against measurements at room temperature, with marks that were set beforehand: monoclinic and polar fluorites' static permittivity, 17% on 4 values (mark 25%); bulk yttria-stabilised zirconia's static permittivity, 21% on 4 values (mark 20%) and 44% on 1 change with doping, which misses; doped tetragonal and cubic films' static permittivity, 41% on 6 values (mark 25%), which misses; yttria-stabilised zirconia's optical permittivity, 9% on 1 value (mark 10%).", "For HfO2 and its alloys alone, the sizes were off by these amounts: static permittivity −31 to +145% (8 values).", "For ZrO2 and its alloys alone, the sizes were off by these amounts: static permittivity −11 to +27% (6 values); optical permittivity +9% (1 value).", "Laboratories differ by up to about half on these permittivities. Stiffnesses, piezoelectric constants, strained films and uncompensated vacancies weren't checked against measurements.", "Against denser k-meshes, in one or two doped cells, the semilocal permittivities, stiffnesses and e33 moved by 0.2% at most, and the shears' e by under 2%, but the one k-point splits tetragonal HfO2's two equal principal values by up to 6%.", "In 16 polar cells VASP, along our DFT code's patterns of shifts, differed on average by 2.9% in the ions' part of ε33, 3.7% in e33 and 0.6% in C33.", "In 3 doped hafnias, the standard deviation between two or three quasi-random arrangements was 0 to 2% in the monoclinic phase's mean static permittivity, 1 to 5% in the polar one's, 18 to 39% in the tetragonal one's and 7 to 43% in e33.", "In 5 doped zirconias, the standard deviation between two or three quasi-random arrangements was 0 to 1% in the monoclinic phase's mean static permittivity, 1 to 10% in the polar one's, 2 to 7% in the tetragonal one's and 3 to 32% in e33."], "doubts": ["Some of these results are doubtful; see the notes after them."], "phases": {"polar orthorhombic (Pca2₁)": {"mean_static_permittivity": {"r²SCAN+rVV10": 31.1, "r²SCAN": 32.5, "PBEsol": 32.3, "LDA": 28.6}, "static_permittivity_normal_to_the_film": {"r²SCAN+rVV10": 36.3, "r²SCAN": 37.7, "PBEsol": 35.9, "LDA": 30.2}, "static_permittivity_11_22_33": {"r²SCAN+rVV10": [23.8, 33.3, 36.3], "r²SCAN": [24.2, 35.5, 37.7], "PBEsol": [25.5, 35.5, 35.9], "LDA": [24.2, 31.3, 30.2]}, "mean_optical_permittivity": {"r²SCAN+rVV10": 5.27, "r²SCAN": 5.22, "PBEsol": 5.77, "LDA": 5.78}, "e33_C_per_m2": {"r²SCAN+rVV10": -2.87, "r²SCAN": -2.3, "PBEsol": -2.56, "LDA": -2.22}, "e31_C_per_m2": {"r²SCAN+rVV10": -4.31, "r²SCAN": -4.07, "PBEsol": -3.83, "LDA": -2.33}, "e32_C_per_m2": {"r²SCAN+rVV10": -3.35, "r²SCAN": -2.93, "PBEsol": -3.02, "LDA": -2.27}, "e15_C_per_m2": {"r²SCAN+rVV10": -0.52, "r²SCAN": -0.54, "PBEsol": -0.54, "LDA": -0.42}, "e24_C_per_m2": {"r²SCAN+rVV10": 0.64, "r²SCAN": 0.74, "PBEsol": 0.72, "LDA": 0.87}, "d33f_pm_per_V": {"r²SCAN+rVV10": -8.81, "r²SCAN": -6.45, "PBEsol": -8.09, "LDA": -6.28}, "C11_C22_C33_GPa": {"r²SCAN+rVV10": [248, 351, 348], "r²SCAN": [234, 360, 364], "PBEsol": [258, 345, 339], "LDA": [354, 383, 362]}, "C23_C13_C12_GPa": {"r²SCAN+rVV10": [95, 44, 76], "r²SCAN": [111, 55, 81], "PBEsol": [99, 56, 87], "LDA": [122, 100, 140]}, "C44_C55_C66_GPa": {"r²SCAN+rVV10": [79, 68, 113], "r²SCAN": [78, 57, 102], "PBEsol": [74, 66, 109], "LDA": [81, 83, 125]}, "gap_eV": {"r²SCAN+rVV10": 3.35, "r²SCAN": 3.38, "PBEsol": 2.95, "LDA": 2.96, "HSE06": 4.61}, "lattice_constants_A": {"r²SCAN+rVV10": [5.26, 5.017, 5.057], "r²SCAN": [5.295, 5.03, 5.074], "PBEsol": [5.241, 5.007, 5.044], "LDA": [5.186, 4.971, 4.999]}, "what_explains_them_in_r²SCAN+rVV10": {"angles_deg": [90.5, 89.7, 90.0], "volume_per_cation_site_A3": 33.36, "density_g_per_cm3": 5.863, "by_element": {"Ti": {"coordination": 5.8, "bond_A": 2.0, "bader_charge_e": 2.36, "mean_born_charge_e": 5.36, "shift_against_O_pm_per_MV_per_cm": 1.66, "shift_against_O_pm_per_percent_of_strain": -2.43}, "Zr": {"coordination": 6.7, "bond_A": 2.139, "bader_charge_e": 2.69, "mean_born_charge_e": 5.42, "shift_against_O_pm_per_MV_per_cm": 1.19, "shift_against_O_pm_per_percent_of_strain": -1.67}, "O": {"coordination": 3.3, "bond_A": 2.117, "bader_charge_e": -1.32, "mean_born_charge_e": -2.71}}, "mean_stress_in_the_plane_GPa": -0.1, "anions'_mean_polar_shift_A": 0.264, "effective_polar_frequency_per_cm": 279, "ions'_part_of_the_permittivity_33": {"linear": 31.1, "between fields of ±1 MV/cm": 31.1}, "with_the_ions_clamped": {"e33_C_per_m2": 0.66, "C33_GPa": 431}, "ions'_part_of_e33_C_per_m2": {"linear": -3.54, "between strains of ±0.5%": -3.51}}}, "tetragonal (P4₂/nmc)": {"orientation": "It has its fourfold axis in the film's plane.", "mean_static_permittivity": {"r²SCAN+rVV10": 52.7, "r²SCAN": 43.8, "PBEsol": 42.9, "LDA": 51.7}, "static_permittivity_normal_to_the_film": {"r²SCAN+rVV10": 65.8, "r²SCAN": 58.4, "PBEsol": 55.3, "LDA": 70.1}, "static_permittivity's_principal_values": {"r²SCAN+rVV10": [19.0, 55.4, 83.6], "r²SCAN": [18.9, 51.4, 61.0], "PBEsol": [20.4, 50.9, 57.5], "LDA": [20.3, 54.3, 80.7]}, "mean_optical_permittivity": {"r²SCAN+rVV10": 5.2, "r²SCAN": 5.14, "PBEsol": 5.66, "LDA": 5.71}, "gap_eV": {"r²SCAN+rVV10": 3.61, "r²SCAN": 3.74, "PBEsol": 3.28, "LDA": 3.13, "HSE06": 4.9}, "lattice_constants_A": {"r²SCAN+rVV10": [5.26, 5.017, 5.074], "r²SCAN": [5.295, 5.03, 5.088], "PBEsol": [5.241, 5.007, 5.068], "LDA": [5.186, 4.971, 5.02]}, "share_of_Hf_and_Zr_with_eight_bonds_of_those_that_vacancies_allow": {"r²SCAN+rVV10": 0.79, "r²SCAN": 0.57, "PBEsol": 0.54, "LDA": 0.82}, "what_explains_them_in_r²SCAN+rVV10": {"angles_deg": [90.8, 88.8, 90.0], "volume_per_cation_site_A3": 33.47, "density_g_per_cm3": 5.845, "by_element": {"Ti": {"coordination": 4.8, "bond_A": 1.915, "bader_charge_e": 2.34, "mean_born_charge_e": 5.32, "shift_against_O_pm_per_MV_per_cm": 2.82}, "Zr": {"coordination": 6.3, "bond_A": 2.132, "bader_charge_e": 2.69, "mean_born_charge_e": 5.46, "shift_against_O_pm_per_MV_per_cm": 3.48}, "O": {"coordination": 3.0, "bond_A": 2.097, "bader_charge_e": -1.33, "mean_born_charge_e": -2.72}}, "mean_stress_in_the_plane_GPa": -1.1, "anions'_mean_tetragonal_shift_along_a_b_c_A": [0.33, 0.01, 0.04], "effective_polar_frequency_per_cm": 207, "ions'_part_of_the_permittivity_33": {"linear": 60.4, "between fields of ±1 MV/cm": 80.4}}}, "monoclinic (P2₁/c)": {"orientation": "It has its long axis (when stress-free) along the film's normal and its twofold axis in the film's plane.", "mean_static_permittivity": {"r²SCAN+rVV10": 22.8, "r²SCAN": 23.3, "PBEsol": 23.2, "LDA": 21.8}, "static_permittivity_normal_to_the_film": {"r²SCAN+rVV10": 17.9, "r²SCAN": 18.3, "PBEsol": 18.3, "LDA": 17.2}, "static_permittivity's_principal_values": {"r²SCAN+rVV10": [17.3, 24.9, 26.1], "r²SCAN": [17.7, 25.5, 26.7], "PBEsol": [17.8, 25.5, 26.4], "LDA": [16.8, 23.7, 24.8]}, "mean_optical_permittivity": {"r²SCAN+rVV10": 5.15, "r²SCAN": 5.11, "PBEsol": 5.59, "LDA": 5.59}, "gap_eV": {"r²SCAN+rVV10": 3.46, "r²SCAN": 3.42, "PBEsol": 3.06, "LDA": 3.07, "HSE06": 4.7}, "lattice_constants_A": {"r²SCAN+rVV10": [5.26, 5.017, 5.234], "r²SCAN": [5.295, 5.03, 5.259], "PBEsol": [5.241, 5.007, 5.246], "LDA": [5.186, 4.971, 5.197]}, "what_explains_them_in_r²SCAN+rVV10": {"angles_deg": [98.6, 89.9, 90.0], "volume_per_cation_site_A3": 34.14, "density_g_per_cm3": 5.729, "by_element": {"Ti": {"coordination": 6.0, "bond_A": 2.019, "bader_charge_e": 2.35, "mean_born_charge_e": 5.19, "shift_against_O_pm_per_MV_per_cm": 0.63}, "Zr": {"coordination": 6.7, "bond_A": 2.138, "bader_charge_e": 2.68, "mean_born_charge_e": 5.35, "shift_against_O_pm_per_MV_per_cm": 0.48}, "O": {"coordination": 3.4, "bond_A": 2.122, "bader_charge_e": -1.32, "mean_born_charge_e": -2.66}}, "mean_stress_in_the_plane_GPa": 0.4, "effective_polar_frequency_per_cm": 332, "ions'_part_of_the_permittivity_33": {"linear": 13.0, "between fields of ±1 MV/cm": 13.0}}}}, "r²SCAN+rVV10_structure_of_the_polar_phase": {"cell_A": [[10.52, 0.0, 0.0], [0.0, 10.034, 0.0], [0.048, -0.081, 10.114]], "fractional_positions": {"Ti": "0.9766 0.9979 0.9956; 0.7727 0.4935 0.7466; 0.4736 0.4995 0.4903; 0.5182 0.2580 0.2581", "Zr": "0.9836 0.9912 0.5017; 0.0148 0.7611 0.7547; 0.0155 0.7606 0.2476; 0.9821 0.4898 0.9972; 0.9878 0.4935 0.5015; 0.0138 0.2569 0.7487; 0.0132 0.2567 0.2504; 0.7628 0.9888 0.7512; 0.7648 0.9960 0.2469; 0.7374 0.7538 0.9977; 0.7368 0.7532 0.4977; 0.7641 0.4903 0.2543; 0.7305 0.2604 0.0042; 0.7353 0.2628 0.5054; 0.4897 0.9941 0.9972; 0.4872 0.9930 0.5015; 0.5128 0.7491 0.7466; 0.5164 0.7593 0.2487; 0.4840 0.4856 0.0082; 0.5180 0.2631 0.7515; 0.2658 0.9908 0.7536; 0.2663 0.9924 0.2468; 0.2357 0.7580 0.0016; 0.2344 0.7600 0.4992; 0.2673 0.4917 0.7493; 0.2638 0.4872 0.2509; 0.2352 0.2534 0.9983; 0.2394 0.2581 0.4983", "O": "0.8630 0.8558 0.8730; 0.8850 0.8544 0.6233; 0.8629 0.8571 0.3714; 0.8930 0.8639 0.1177; 0.9311 0.5895 0.8193; 0.8156 0.5881 0.5780; 0.9314 0.5937 0.3258; 0.8174 0.5904 0.0764; 0.8566 0.3605 0.8694; 0.8919 0.3595 0.6240; 0.8645 0.3570 0.3751; 0.8837 0.3530 0.1230; 0.9331 0.0885 0.8289; 0.8185 0.0940 0.5786; 0.9298 0.0925 0.3242; 0.8190 0.0888 0.0663; 0.6136 0.8812 0.8711; 0.6351 0.8857 0.6214; 0.6151 0.8979 0.3712; 0.6401 0.8904 0.1212; 0.6865 0.6422 0.8133; 0.5628 0.6438 0.5614; 0.6829 0.6604 0.3188; 0.5683 0.6563 0.0706; 0.6106 0.3873 0.8865; 0.6536 0.3896 0.6448; 0.6044 0.3946 0.3888; 0.6311 0.3922 0.1369; 0.6772 0.1494 0.8335; 0.5720 0.1573 0.5765; 0.6800 0.1680 0.3188; 0.5659 0.1581 0.0868; 0.3645 0.8542 0.8732; 0.3865 0.8541 0.6230; 0.3666 0.8625 0.3727; 0.3913 0.8577 0.1224; 0.4324 0.5885 0.8260; 0.3186 0.5905 0.5678; 0.4323 0.5916 0.3272; 0.3163 0.5879 0.0753; 0.3626 0.3545 0.8752; 0.3970 0.3658 0.6200; 0.3655 0.3601 0.3754; 0.3881 0.3468 0.1318; 0.4340 0.0910 0.8208; 0.3194 0.0913 0.5715; 0.4366 0.1073 0.3212; 0.3158 0.0854 0.0647; 0.1090 0.8989 0.8844; 0.1347 0.8950 0.6285; 0.1150 0.8950 0.3768; 0.1419 0.8866 0.1304; 0.1830 0.6612 0.8200; 0.0687 0.6606 0.5734; 0.1826 0.6583 0.3219; 0.0670 0.6549 0.0702; 0.1129 0.3924 0.8731; 0.1406 0.3921 0.6235; 0.1142 0.3925 0.3737; 0.1336 0.3855 0.1230; 0.1837 0.1607 0.8166; 0.0682 0.1591 0.5689; 0.1831 0.1602 0.3168; 0.0628 0.1424 0.0664"}}, "notes_on_the_results": {"doubts": ["In r²SCAN+rVV10, r²SCAN and PBEsol the tetragonal cell has distorted with the cell's own period, and only 54 to 79% of the Hf and Zr that could have eight bonds keep them. That can halve its permittivity.", "The tetragonal phase's ions don't respond linearly to fields of ±1 MV/cm in r²SCAN+rVV10, so its linear values may hold only for much smaller ones."]}, "run_times": ["one phase's search with PET-MAD, and its r²SCAN+rVV10 relaxations in our DFT code, 3 runs (96 atoms): 205 to 530 s each on 4 vCPUs (AMD EPYC).", "one phase's search with PET-MAD, and its r²SCAN+rVV10 relaxations in our DFT code, 3 runs (96 atoms): 199 to 430 s each on 8 vCPUs (AMD EPYC, Intel Xeon).", "one phase's r²SCAN+rVV10 relaxations in our DFT code as a clamped film, with starts and steps from PET-MAD, 3 runs (96 atoms): 167 to 545 s each on 8 vCPUs (Intel Xeon).", "r²SCAN+rVV10 relaxations and responses to fields and strains, for 3 phases, in our DFT code (96 atoms): 3,830 s on 16 vCPUs (Intel Xeon).", "the phases relaxed again in r²SCAN, in our DFT code, with steps from PET-MAD (96 atoms): 381 s on 8 vCPUs (Intel Xeon).", "r²SCAN relaxations and responses to fields and strains, for 3 phases, in our DFT code (96 atoms): 1,914 s on 16 vCPUs (AMD EPYC).", "the phases relaxed again in PBEsol, in our DFT code, with steps from PET-MAD (96 atoms): 248 s on 8 vCPUs (Intel Xeon).", "PBEsol relaxations and responses to fields and strains, for 3 phases, in our DFT code (96 atoms): 1,120 s on 16 vCPUs (Intel Xeon).", "the phases relaxed again in LDA, in our DFT code, with steps from PET-MAD (96 atoms): 336 s on 8 vCPUs (Intel Xeon).", "LDA relaxations and responses to fields and strains, for 3 phases, in our DFT code (96 atoms): 719 s on 16 vCPUs (AMD EPYC).", "HSE06 single points in our DFT code, with a search for lower electronic states (96 atoms): 24 s on one H100."]}